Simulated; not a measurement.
{"formula": "Er5Ru19P12", "space_group": "P-62m", "property": "relaxed structure and formation energy", "method": {"name": "r²SCAN", "program": "our DFT code", "known_error": "On compounds of trivalent lanthanides with 4f in the core in our tests, it missed measured volumes by 1.5% and five formation enthalpies by 0.1 eV per atom on average. Its competing phases and elements may have used any of our builds. Put on one zero, their energies agreed within 0.13 meV per atom in nine of ten, but about one magnetic run in fifty ended in another state."}, "notes": ["A learned potential took the relaxation's first steps, and DFT finished it. No distortion of lower symmetry was looked for, except any that an order of spins or orbitals brings, so the crystal may be unstable against one.", "The hull is built from a list of measured and predicted phases of these elements, in the same method. Most of those were relaxed by a learned potential and then loosely by DFT, which in a few left the potential's cell as it was.", "The states at the Fermi level are averaged over about 0.1 eV.", "A label such as Er1 counts that element's sites, in the structure's order.", "Our list of phases has no other structure of this formula, so none was compared.", "Er is calculated as trivalent, with its 4f electrons held in the core, so their moment and levels are left out. Its PAW file is pslibrary's, regenerated with an added f projector that was set by agreement with VASP.", "Holding 4f in the core leaves false steps in formation energy from one lanthanide to the next. The energy above the hull mostly cancels these steps. A frozen 4f shell overstates the lanthanides' contraction."], "structure": {"cell": {"a": 12.413, "c": 3.95}, "sites": [["Er", "2c", "1/3", "2/3", 0], ["Er", "3g", 0.1834, 0, 0.5], ["Ru", "1a", 0, 0, 0], ["Ru", "3f", 0.5547, 0, 0], ["Ru", "3g", 0.7178, 0, 0.5], ["Ru", "6j", 0.1852, 0.8083, 0], ["Ru", "6k", 0.1261, 0.4925, 0.5], ["P", "3f", 0.3726, 0, 0], ["P", "3f", 0.8157, 0, 0], ["P", "6k", 0.1716, 0.6941, 0.5]], "relaxed_in": "r²SCAN", "before_relaxation": {"source": "a calculated one from the Materials Project", "space_group": "P-62m", "cell": {"a": 12.51, "c": 3.962}, "sites": [["Er", "2c", "1/3", "2/3", 0], ["Er", "3g", 0.1848, 0, 0.5], ["Ru", "1a", 0, 0, 0], ["Ru", "3f", 0.5547, 0, 0], ["Ru", "3g", 0.7172, 0, 0.5], ["Ru", "6j", 0.1842, 0.8073, 0], ["Ru", "6k", 0.1262, 0.4912, 0.5], ["P", "3f", 0.3722, 0, 0], ["P", "3f", 0.8166, 0, 0], ["P", "6k", 0.1702, 0.6922, 0.5]]}}, "values": {"formation_energy_eV_per_atom": -0.945, "energy_above_hull_meV_per_atom": 0, "band_gap_eV": 0.0, "states_at_fermi_level_per_eV_per_atom": 0.41, "unenhanced_sommerfeld_coefficient_mJ_per_K2_per_mol_of_atoms": 0.97, "density_g_per_cm3": 9.86, "volume_Å3_per_atom": 14.64, "magnetic_order_without_4f_moments": "none", "dimensions_of_bonding": 3, "is_polar": false, "nearest_neighbours_Å": {"Ru–P": 2.26, "Er–P": 2.95, "Er–Ru": 3.01}, "neighbours": {"Er1": "6 P at 2.95 Å and 9 Ru (6 at 3.10 and 3 at 3.12 Å) [ErP₆ trigonal prism]", "Er2": "10 Ru at 3.01 to 3.34 Å and 6 P (4 at 3.02 and 2 at 3.07 Å) [ErP₆ trigonal prism; 2 more P at 3.73 Å]", "Ru1": "3 P at 2.29 Å and 6 Er at 3.01 Å [RuP₃ trigonal plane]", "Ru2": "5 P (1 at 2.26 and 4 at 2.78 Å) and 8 Ru (2 at 2.82, 2 at 2.83 and 4 at 2.86 Å) [1 more P at 3.24 Å]", "Ru3": "4 P (2 at 2.29 and 2 at 2.32 Å), 6 Ru (4 at 2.80 and 2 at 2.83 Å) and 2 Er at 3.08 Å [RuP₄ tetrahedron, angles 107 to 117°]", "Ru4": "4 P (2 at 2.35 and 2 at 2.39 Å), 5 Ru (2 at 2.79, 2 at 2.80 and 1 at 2.82 Å) and 3 Er (2 at 3.10 and 1 at 3.12 Å) [RuP₄ tetrahedron, angles 104 to 117°]", "Ru5": "4 P (1 at 2.27, 1 at 2.33 and 2 at 2.50 Å), 5 Ru (1 at 2.71, 2 at 2.79 and 2 at 2.86 Å) and 3 Er (2 at 3.10 and 1 at 3.34 Å) [RuP₄ tetrahedron, angles 105 to 113°]", "P1": "7 Ru (1 at 2.26, 2 at 2.35 and 4 at 2.50 Å) and 2 Er at 3.07 Å", "P2": "5 Ru (1 at 2.29, 2 at 2.32 and 2 at 2.35 Å) and 4 Er at 3.02 Å", "P3": "7 Ru (5 at 2.27 to 2.39 and 2 at 2.78 Å) and 2 Er at 2.95 Å"}, "shortest_distances_of_other_pairs_Å": {"Er–Er": 3.94}, "lowest_mixture_of_other_formulas": [{"formula": "Er2Ru12P7", "space_group": "P-6", "share_of_atoms": 0.817, "formation_energy_eV_per_atom": -0.832, "structure_is_by_analogy": true}, {"formula": "ErP", "space_group": "Fm-3m", "share_of_atoms": 0.122, "formation_energy_eV_per_atom": -1.871, "structure_is_from": "the Materials Project"}, {"formula": "Ru", "share_of_atoms": 0.061}], "energy_above_that_mixture_meV_per_atom": -37}, "notes_on_the_results": {"notes": ["Through its 6 P, Er1 shares faces with 2 Er, edges with 12 Ru, and corners with 18 Ru. Through its 6 P, Er2 shares faces with 2 Er, edges with 2 Er and 10 Ru, and corners with 4 Er (Er–P–Er 135°) and 14 Ru. Through its 3 to 5 P, each Ru shares edges with 2 to 6 Er and 0 to 10 Ru, and corners with 0 to 8 Er and 8 to 14 Ru (Ru–P–Ru 105 to 147°).", "The formation energy is relative to hcp Er (taken without spin, though weak 5d moments would lower that metal by about 20 meV per atom in r²SCAN with 4f frozen), hcp Ru and black P (measured enthalpies usually start from red P or else from white P, which lies higher).", "The relaxed crystal is itself among the listed phases, one from the Materials Project, and the Materials Project or the COD lists a sample in its space group.", "No lower state came from starting with parallel or opposed spins."]}, "run_times": {"relaxation_and_ground_state": ["The learned potential PET-OMat, first guess at the structure, which DFT may not use (36 atoms): 10 s on 4 vCPUs (AMD EPYC).", "Our DFT code, r²SCAN single point, 7 runs (36 atoms): from 48 s (90 k-points, light settings) to 3.2 min (208 k-points) on 4 vCPUs (Intel Xeon), summing to 13 min.", "Our DFT code, r²SCAN single point, 3 runs (spin-polarised, light settings): from 48 s (36 atoms, 81 k-points) to 2.2 min (72 atoms, 45 k-points) on 16 vCPUs, summing to 4.7 min.", "Our DFT code, r²SCAN relaxation (36 atoms, 90 k-points, 5 steps): 4.2 min on 4 vCPUs (Intel Xeon Platinum 8259CL).", "Our DFT code, r²SCAN single point with band energies (36 atoms, 160 k-points, bands at 76 k-points): 74 s on 16 vCPUs (AMD EPYC).", "Together these used 2.7 vCPU-hours."]}}